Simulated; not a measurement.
{"formula": "Sc3Hf5N8", "space_group": "R-3m", "property": "shifts of the vibrations at Γ with pressure", "method": {"name": "harmonic modes at Γ, from force constants by perturbation theory in r²SCAN, in cells with 2% less and more volume, with the shape and atoms relaxed", "program": "The DFT code, with our own scripts for the modes and their slopes", "known_error": "In our only test on a metal, Sb, the slope was nearly twice the measured one, while in 14 insulators without moments, half of 62 measured slopes, all under 10 cm⁻¹ per GPa, were met within 0.4."}, "notes": ["A Grüneisen parameter is −d ln ν/d ln V, and a slope is that times the frequency over the bulk modulus, both at zero pressure and 0 K.", "In our tests, two codes' Grüneisen parameters differed by up to 0.15 for lines above 170 cm⁻¹, and mostly by up to 0.4 for those from 90 to 150, and none under 90 was compared. For a line near 90 cm⁻¹ that pressure softens fast, they were −5.9 and −4.4.", "In our tests on 20 non-magnetic metals in r²SCAN, 1.5 times the k-points along each axis changed the highest line's Grüneisen parameter by 3% or less in 18, and by 10 and 14% in the other two.", "The k-points can move a metal's low modes far: in our tests a denser mesh raised one by half in one metal, and made a large imaginary one real in another.", "The values leave out spin–orbit coupling."], "caution": "Some of these results are doubtful; see the notes after them.", "values": {"highest_mode_slope_cm-1_per_GPa": 3.3, "highest_mode_gruneisen_parameter": 1.47, "least_gruneisen_parameter_of_modes_from_50_cm-1": 1.09, "modes": [{"frequency_cm-1": 125, "symmetry": "Eu", "allowed_in": "infrared", "gruneisen_parameter": 2.3, "slope_cm-1_per_GPa": 1.1, "kinetic_energy_and_motion": "Hf 99%"}, {"frequency_cm-1": 127, "symmetry": "A2u", "allowed_in": "infrared", "gruneisen_parameter": 2.4, "slope_cm-1_per_GPa": 1.2, "kinetic_energy_and_motion": "Hf 97%"}, {"frequency_cm-1": 135, "symmetry": "Eu", "allowed_in": "infrared", "gruneisen_parameter": 1.9, "slope_cm-1_per_GPa": 1.0, "kinetic_energy_and_motion": "Hf 96%"}, {"frequency_cm-1": 136, "symmetry": "A1u", "allowed_in": "neither Raman nor infrared", "gruneisen_parameter": 1.9, "slope_cm-1_per_GPa": 1.0, "kinetic_energy_and_motion": "Hf 97%"}, {"frequency_cm-1": 146, "symmetry": "Eu", "allowed_in": "infrared", "gruneisen_parameter": 1.9, "slope_cm-1_per_GPa": 1.1, "kinetic_energy_and_motion": "Hf 92%"}, {"frequency_cm-1": 162, "symmetry": "A2u", "allowed_in": "infrared", "gruneisen_parameter": 1.3, "slope_cm-1_per_GPa": 0.8, "kinetic_energy_and_motion": "Hf 96%"}, {"frequency_cm-1": 174, "symmetry": "Eu", "allowed_in": "infrared", "gruneisen_parameter": 1.43, "slope_cm-1_per_GPa": 1.0, "kinetic_energy_and_motion": "Hf 95%"}, {"frequency_cm-1": 184, "symmetry": "A2u", "allowed_in": "infrared", "gruneisen_parameter": 1.09, "slope_cm-1_per_GPa": 0.8, "kinetic_energy_and_motion": "Hf 98%"}, {"frequency_cm-1": 213, "symmetry": "Eu", "allowed_in": "infrared", "gruneisen_parameter": 1.73, "slope_cm-1_per_GPa": 1.4, "kinetic_energy_and_motion": "Sc 74%, Hf 22%"}, {"frequency_cm-1": 256, "symmetry": "A1u", "allowed_in": "neither Raman nor infrared", "gruneisen_parameter": 1.58, "slope_cm-1_per_GPa": 1.6, "kinetic_energy_and_motion": "Sc 95%"}, {"frequency_cm-1": 274, "symmetry": "Eu", "allowed_in": "infrared", "gruneisen_parameter": 1.69, "slope_cm-1_per_GPa": 1.8, "kinetic_energy_and_motion": "Sc 93%"}, {"frequency_cm-1": 286, "symmetry": "A2u", "allowed_in": "infrared", "gruneisen_parameter": 1.74, "slope_cm-1_per_GPa": 2.0, "kinetic_energy_and_motion": "Sc 75%, Hf 21%"}, {"frequency_cm-1": 300, "symmetry": "Eu", "allowed_in": "infrared", "gruneisen_parameter": 1.85, "slope_cm-1_per_GPa": 2.2, "kinetic_energy_and_motion": "Sc 93%"}, {"frequency_cm-1": 328, "symmetry": "A2u", "allowed_in": "infrared", "gruneisen_parameter": 1.95, "slope_cm-1_per_GPa": 2.5, "kinetic_energy_and_motion": "Sc 96%; stretches Sc–N"}, {"frequency_cm-1": 478, "symmetry": "Eu", "allowed_in": "infrared", "gruneisen_parameter": 1.7, "slope_cm-1_per_GPa": 3.2, "kinetic_energy_and_motion": "N 98%; stretches Hf–N"}, {"frequency_cm-1": 482, "symmetry": "A2u", "allowed_in": "infrared", "gruneisen_parameter": 1.6, "slope_cm-1_per_GPa": 3.0, "kinetic_energy_and_motion": "N 98%; stretches Hf–N"}, {"frequency_cm-1": 488, "symmetry": "Eu", "allowed_in": "infrared", "gruneisen_parameter": 1.78, "slope_cm-1_per_GPa": 3.4, "kinetic_energy_and_motion": "N 96%; stretches Hf–N"}, {"frequency_cm-1": 490, "symmetry": "A2u", "allowed_in": "infrared", "gruneisen_parameter": 1.77, "slope_cm-1_per_GPa": 3.4, "kinetic_energy_and_motion": "N 94%; stretches Hf–N and Sc–N"}, {"frequency_cm-1": 493, "symmetry": "A1u", "allowed_in": "neither Raman nor infrared", "gruneisen_parameter": 1.65, "slope_cm-1_per_GPa": 3.2, "kinetic_energy_and_motion": "N 97%; stretches Hf–N and Sc–N"}, {"frequency_cm-1": 494, "symmetry": "Eu", "allowed_in": "infrared", "gruneisen_parameter": 1.88, "slope_cm-1_per_GPa": 3.7, "kinetic_energy_and_motion": "N 90%; stretches Hf–N"}, {"frequency_cm-1": 495, "symmetry": "Eu", "allowed_in": "infrared", "gruneisen_parameter": 1.62, "slope_cm-1_per_GPa": 3.2, "kinetic_energy_and_motion": "N 97%; stretches Hf–N and Sc–N"}, {"frequency_cm-1": 496, "symmetry": "A2u", "allowed_in": "infrared", "gruneisen_parameter": 1.84, "slope_cm-1_per_GPa": 3.6, "kinetic_energy_and_motion": "N 91%; stretches Hf–N"}, {"frequency_cm-1": 499, "symmetry": "Eg", "allowed_in": "Raman", "gruneisen_parameter": 1.63, "slope_cm-1_per_GPa": 3.2, "kinetic_energy_and_motion": "N 100%; stretches Hf–N and Sc–N"}, {"frequency_cm-1": 501, "symmetry": "A1g", "allowed_in": "Raman", "gruneisen_parameter": 1.65, "slope_cm-1_per_GPa": 3.2, "kinetic_energy_and_motion": "N 100%; stretches Hf–N and Sc–N"}, {"frequency_cm-1": 513, "symmetry": "Eg", "allowed_in": "Raman", "gruneisen_parameter": 1.55, "slope_cm-1_per_GPa": 3.1, "kinetic_energy_and_motion": "N 100%; stretches Hf–N and Sc–N"}, {"frequency_cm-1": 515, "symmetry": "A2g", "allowed_in": "neither Raman nor infrared", "gruneisen_parameter": 1.57, "slope_cm-1_per_GPa": 3.2, "kinetic_energy_and_motion": "N 100%; stretches Hf–N and Sc–N"}, {"frequency_cm-1": 525, "symmetry": "Eg", "allowed_in": "Raman", "gruneisen_parameter": 1.84, "slope_cm-1_per_GPa": 3.8, "kinetic_energy_and_motion": "N 100%; stretches Hf–N"}, {"frequency_cm-1": 557, "symmetry": "A1g", "allowed_in": "Raman", "gruneisen_parameter": 1.8, "slope_cm-1_per_GPa": 4.0, "kinetic_energy_and_motion": "N 100%; stretches Hf–N"}, {"frequency_cm-1": 561, "symmetry": "Eg", "allowed_in": "Raman", "gruneisen_parameter": 1.48, "slope_cm-1_per_GPa": 3.3, "kinetic_energy_and_motion": "N 100%; stretches Hf–N and Sc–N"}, {"frequency_cm-1": 565, "symmetry": "A1g", "allowed_in": "Raman", "gruneisen_parameter": 1.47, "slope_cm-1_per_GPa": 3.3, "kinetic_energy_and_motion": "N 100%; stretches Hf–N and Sc–N"}], "bulk_modulus_GPa": 254, "percent_change_of_axes_for_1_percent_of_volume": {"a": 0.34, "c": 0.33}}, "structure": {"cell": {"a": 6.38, "c": 15.637}, "sites": [["Sc", "9d", 0.5, 0, 0.5], ["Hf", "3a", 0, 0, 0], ["Hf", "3b", 0, 0, 0.5], ["Hf", "9e", 0.5, 0, 0], ["N", "6c", 0, 0, 0.2516], ["N", "18h", 0.166, 0.834, 0.584]], "relaxed_in": "r²SCAN", "starting_structure": "a calculated one from the Alexandria database"}, "ground_state": {"method": "r²SCAN", "program": "dft", "energy_above_hull_meV_per_atom": 1, "magnetic_order": "none"}, "notes_on_the_results": {"notes": ["If it's really a metal, free electrons largely hide the infrared lines.", "A separate calculation of its harmonic spectrum, by frozen waves, found no imaginary mode at its own wavevectors."]}, "run_times": {"this_property": ["r²SCAN relaxation in a fixed cell, 5 runs (16 atoms, 8×8×8 k-mesh): from 10 s (1 step) to 38 s (3 steps) on 16 vCPUs, summing to 1.9 min.", "r²SCAN DFPT Γ-point phonons with their ground state, 3 runs (16 atoms, 8×8×8 k-mesh): 52 to 67 min each on 16 vCPUs (Intel Xeon), summing to 3.1 h.", "Together these used 50 vCPU-hours."]}}